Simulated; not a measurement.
{"series": "Co(NO)*, on the clean faces of conductors", "what_changes": "the face", "about": "These values are gathered from the members' own records, and the series may have further members that aren't given here. A pair of members is compared in the methods that have both. The methods disagree on it if two put it in opposite orders, each by more than any stated margin, and it's otherwise too close to tell if one is within that margin. Signs are counted likewise. A percentage is null where the mean size is within the margin. Agreement between methods doesn't show that they're right.", "quantities": [{"quantity": "the energy of Co(solid) + NH3(g) + H2O(g) → Co(NO)* + 2.5 H2(g), in eV", "methods_and_checks": ["Plane-wave PAW DFT. rev-vdW-DF2 made the structures and vibrations, from starts that learned potentials proposed, and r²SCAN+rVV10, optB88-vdW and RPBE are single points on those structures. optB88-vdW is close kin to rev-vdW-DF2, so their agreement shows little, and RPBE has no dispersion, so it binds large fragments too weakly. A star marks what is adsorbed. Each fragment is alone in its cell on a clean face, where a film that grows is crowded and rough. Energies are electronic, with no zero-point energy unless they say so. Against 9 binding energies of H, O and small molecules on Ru, Rh and Ir, derived from measurements, the mean absolute error was 0.33 eV (29% of the mean size) in rev-vdW-DF2, 0.49 (43%) in r²SCAN+rVV10, 0.33 (29%) in optB88-vdW and 0.29 (25%) in RPBE. In rev-vdW-DF2, all of them were too strong. RPBE's error is mostly that of NH₃ and two alkanes, which it binds too weakly or not at all. In rev-vdW-DF2, 7 differences between them of over 0.2 eV (0.61 on average) were 25% off, and 100% had the right sign. So rev-vdW-DF2 missed our pass mark (0.2 eV and 25%, with differences under 50% off and 85% right in sign). Trends between faces are barely tested. No measured case had a halogen, a precursor or a large ligand, or was on Mo or a compound. In all 26 whole reactions that were checked against tabulated enthalpies (of metal halides, carbonyls and RuO₄), all four methods put the way from the gaseous precursor to the film too far uphill, by a mean 1.6 to 1.9 eV a molecule (47% to 57% of the mean size). Their spread doesn't show this error, and how it's shared among the steps is unknown."], "members": [{"member": "Co(0001)", "note": "It has a ligand that touches its Co only by another atom than the usual N, which is 2.50 Å away.", "rev-vdW-DF2": 2.64, "r²SCAN+rVV10": 3.06, "optB88-vdW": 2.53, "RPBE": 3.34}, {"member": "CoAl(110)", "note": "It has a moment, but r²SCAN+rVV10 would make the whole slab a magnet. So that method ran without spin, and its energy includes rev-vdW-DF2's change with spin, of -0.03 eV.", "rev-vdW-DF2": 2.54, "r²SCAN+rVV10": 3.22, "optB88-vdW": 2.43, "RPBE": 2.6}, {"member": "CoSi(100)", "rev-vdW-DF2": 2.23, "r²SCAN+rVV10": 2.75, "optB88-vdW": 2.15, "RPBE": 2.6}, {"member": "CoSi₂(110)", "rev-vdW-DF2": 1.37, "r²SCAN+rVV10": 1.7, "optB88-vdW": 1.29, "RPBE": 1.91}, {"member": "CoSi₂(111)", "rev-vdW-DF2": 1.16, "r²SCAN+rVV10": 1.59, "optB88-vdW": 1.15, "RPBE": 1.3}], "agreement": {"margin": 0.05, "all methods but RPBE": {"on_each_member's_sign": {"agree": 5, "disagree": 0}, "on_each_pair's_order": {"agree": 9, "disagree": 1}}, "all methods": {"on_each_member's_sign": {"agree": 5, "disagree": 0}, "on_each_pair's_order": {"agree": 8, "disagree": 1, "too_close_to_tell": 1}}, "r²SCAN+rVV10 against rev-vdW-DF2": {"on_each_member's_sign": {"agree": 5, "disagree": 0}, "on_each_pair's_order": {"agree": 9, "disagree": 1}, "mean_difference": 0.476, "mean_absolute_difference_as_percent_of_the_mean_size": 23.9, "mean_absolute_difference_in_changes_between_members_as_percent_of_their_mean_size": 19.4}, "optB88-vdW against rev-vdW-DF2": {"on_each_member's_sign": {"agree": 5, "disagree": 0}, "on_each_pair's_order": {"agree": 10, "disagree": 0}, "mean_difference": -0.078, "mean_absolute_difference_as_percent_of_the_mean_size": 3.9, "mean_absolute_difference_in_changes_between_members_as_percent_of_their_mean_size": 5.6}, "RPBE against rev-vdW-DF2": {"on_each_member's_sign": {"agree": 5, "disagree": 0}, "on_each_pair's_order": {"agree": 9, "disagree": 0, "too_close_to_tell": 1}, "mean_difference": 0.362, "mean_absolute_difference_as_percent_of_the_mean_size": 18.2, "mean_absolute_difference_in_changes_between_members_as_percent_of_their_mean_size": 40.7}}}]}